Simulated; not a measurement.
{"formula": "Ni2MnSbO6", "space_group": "P1", "property": "band gap and magnetic moments under pressure", "method": {"name": "r²SCAN+U (U = 2.4 eV on Ni and 1.7 eV on Mn), from cells of slightly less and more volume with the shape and atoms relaxed, at 0 K", "program": "dft", "known_error": "In our tests of r²SCAN on nine mostly stiff crystals without moments, the gap's dE/d ln V was on average 1.0 eV from the measured one and its dE/dP 7 meV per GPa, though a soft crystal's error per GPa can be many times that, and those tests say nothing of a magnet's slopes."}, "notes": ["The slopes leave out spin–orbit coupling, which can change them.", "The remaining notes are on the crystal's structure and ground state.", "In our tests on oxides, the gap in r²SCAN with a U missed measured ones by 0.5 eV on average, and was about as often too wide as too narrow.", "r²SCAN+U can choose the wrong magnetic order, or give one to a crystal that really has none."], "caution": "Some of these results are doubtful; see the notes after them.", "structure": {"cell": {"a": 5.043, "b": 5.126, "c": 5.401, "alpha": 62.68, "beta": 89.71, "gamma": 61.68}, "sites": [["Ni", "1a", 0, 0, 0], ["Ni", "1a", 0.4916, 0.0123, 0.4902], ["Mn", "1a", 0.2902, 0.4225, 0.884], ["Sb", "1a", 0.7953, 0.4123, 0.3935], ["O", "1a", 0.0828, 0.2347, 0.1799], ["O", "1a", 0.1891, 0.2351, 0.6849], ["O", "1a", 0.4075, 0.5149, 0.177], ["O", "1a", 0.5758, 0.5197, 0.6834], ["O", "1a", 0.7077, 0.8798, 0.2036], ["O", "1a", 0.8881, 0.9364, 0.6721]], "relaxed_in": "r²SCAN+U (U = 2.4 eV on Ni and 1.7 eV on Mn)", "starting_structure": "a calculated one from the Alexandria database"}, "values": {"gap_slope_with_pressure_meV_per_GPa": -2.6, "gap_slope_with_log_volume_eV": 0.49, "least_direct_gap_slope_with_log_volume_eV": -0.1, "log_moment_slope_with_log_volume": 0.21, "hydrostatic_bulk_modulus_GPa": 186}, "ground_state": {"method": "r²SCAN+U", "program": "dft", "energy_above_hull_meV_per_atom": 34, "band_gap_eV": 1.09, "band_gap_with_spin_orbit_eV": 1.08, "magnetic_order": "ferrimagnetic"}, "notes_on_the_results": {"notes": ["With 2% less and more volume (steps of 0.02 in ln V), and the shape and atoms relaxed, in the same magnetic order, the pressure changes by +3.92 and −3.54 GPa, which is a bulk modulus of 186 GPa. Each 1% of volume changes a by 0.27%, b by 0.31% and c by 0.30%, and the angles too.", "The r²SCAN+U gap changes by −10 meV when squeezed and by +9 meV when stretched, so dE/d ln V is 0.49 eV and dE/dP is −2.6 meV per GPa.", "The least direct gap changes by +1 meV when squeezed and by −3 meV when stretched, so its dE/d ln V is −0.10 eV and its dE/dP is 0.5 meV per GPa. The two sides differ, so that slope is rough.", "The integral of the spin density's size, which is 0.79 μB per atom, changes by −0.41% when squeezed and by +0.42% when stretched, so d ln m/d ln V is 0.21. The net moment doesn't change.", "A slope of under 1 eV in the volume is within the method's error, so even its sign is unsure."]}, "run_times": {"this_property": ["r²SCAN+U relaxation in a fixed cell, 11 runs (10 atoms, 392 k-points, spin-polarised): from 30 s (1 step) to 91 s (5 steps) on 16 vCPUs (AMD EPYC), summing to 12 min.", "r²SCAN+U single point with band energies, 3 runs (10 atoms, 392 k-points, spin-polarised): from 30 s to 36 s (both of those: bands at 158 k-points) on 16 vCPUs (AMD EPYC), summing to 1.7 min.", "Together these used 3.7 vCPU-hours."]}}